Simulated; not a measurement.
{"formula": "Ba2CaMoO6", "space_group": "Fm-3m", "property": "vacancy", "of": {"defect": "O vacancy", "charge": 0}, "method": {"name": "r²SCAN supercell, relaxed in a fixed cell", "program": "dft", "known_error": "In 25 pure metals the vacancy's energy was 0.3 eV from the measured one on average and up to 1.1 eV off, and O's in twelve oxides 0.8 eV and up to 1.9; no alloy or metallic compound was checked, and of magnetic compounds only two oxides, whose O vacancies were 0.3 and 0.9 eV too high."}, "notes": ["It is in a supercell of 60 atoms that repeats every 10.3 Å.", "In the compound the chemical potential of O is at most its element's, and wherever it is lower, the vacancy costs less by as much.", "This functional tends to spread electrons that may really be localised, with a distortion and a deep level, and no starting structure was made to localise a single one.", "Only the neutral defect was calculated, though in a crystal with a gap a charged one may cost less.", "The remaining notes are on the crystal's structure and ground state.", "The gap in r²SCAN is typically 20 to 30% too narrow, by our tests."], "caution": "Some of these results are doubtful; see the notes after them.", "structure": {"cell": {"a": 8.391}, "sites": [["Ba", "8c", 0.25, 0.25, 0.25], ["Ca", "4a", 0, 0, 0], ["Mo", "4b", 0.5, 0.5, 0.5], ["O", "24e", 0.2712, 0, 0]], "relaxed_in": "r²SCAN", "starting_structure": "a measured one from the Crystallography Open Database"}, "values": {"formation_energy_with_its_atom_put_in_its_element_eV": 4.42, "the_same_with_no_atom_moved_eV": 5.79, "element_as": "O₂ molecules", "change_of_net_moment_muB": null}, "ground_state": {"method": "r²SCAN", "program": "dft", "energy_above_hull_meV_per_atom": 0, "magnetic_order": "none"}, "notes_on_the_results": {"notes": ["Relaxing moves the nearest atoms: 1 Mo by 0.11 Å outwards; 1 Ca by 0.01 Å outwards. The distances that shorten by 0.4 Å or more, to under 3.6 Å, are 2 O–O from 4.21 to 3.58 Å.", "It has no moment. A state with 1.7 μB lies 0.09 eV lower in this cell. It was set aside, since it lies higher once each has its estimated correction for band filling. That estimate is rough for such a vacancy, so its moment is unsure. The crystal's gap in r²SCAN is 2.50 eV, and the vacancy leaves 2.0 electrons in the conduction band or near it. Electrons or holes crowd the band of so small a cell, and an estimate of that, 0.56 eV, has been taken off the energy. Even so, the vacancy's energy can lie 0.5 eV from a lone one's.", "The vacancy is set against the supercell relaxed without it, which lies 0.10 eV under the undistorted crystal. A learned potential (PET-OMat) gave DFT its first guess. It finds the crystal itself ready to distort, as DFT does, so it didn't look for other minima, and one may be lower. From the undistorted crystal, DFT reached the same energy."]}, "run_times": {"this_property": ["The learned potential PET-OMat, relaxations of a supercell with a vacancy (59 atoms, 1 defect position): 47 s on 16 vCPUs (AMD EPYC).", "r²SCAN relaxation in a fixed cell, 5 runs (8 k-points): from 20 s (60 atoms, 6 steps) to 41 s (59 atoms, spin-polarised, 7 steps) on 16 vCPUs (AMD EPYC), summing to 2.7 min.", "r²SCAN single point, 6 runs: from 16 s to 28 s (both of those: 59 atoms, 8 k-points, spin-polarised) on 16 vCPUs (AMD EPYC), summing to 2.5 min.", "r²SCAN single point, 3 runs: from 9 s (10 atoms, 48 k-points) to 47 s (59 atoms, 8 k-points) on 4 vCPUs (AMD EPYC), summing to 68 s.", "r²SCAN single point, 2 runs (59 atoms, 8 k-points, spin-polarised): 90 s to 3.2 min each on 4 vCPUs (Intel Xeon).", "Together these used 2.0 vCPU-hours.", "Its runs, timed or not, include those on the perfect crystal, but not any shared ones behind its element's energy."]}}